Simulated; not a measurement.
{"material": "amorphous Sn₅₅Ga₃₅Zn₁₀ oxide", "family": "amorphous oxide semiconductors", "design": {"base": "Sn", "second": "Zn", "second_percent": 10, "third": "Ga", "third_percent": 35, "fourth": null, "fourth_percent": 0}, "nominal_atomic_percent": {"Ga": 12.84, "O": 63.3, "Sn": 20.18, "Zn": 3.67}, "method": "One cell of this glass, which learned potentials quenched from the melt and DFT then relaxed. One cell's values scatter about the glass's. Springs kept the hot anions from pairing. So fast a quench leaves more disorder than a real glass has, and the composition may really crystallise or unmix. VASP then calculated the cells in r²SCAN+rVV10 at one k-point, without spin. A cell counts as relaxed if no force is over 0.15 eV/Å. A learned potential proposes how the ions follow a strain or a field, and directions in which it slides are pinned. That can leave one cell's modulus a fifth too high. The moduli are Voigt's averages, an upper bound. Neighbours are counted within 1.32 times the cation's usual distance to its three nearest anions, and their means are over the cations. The mean bond length averages each kind of bond's median. The formation energy is from the elements' crystals and molecules, whose runs had their own cutoff and k-meshes, with no correction. The electrons' responses are plain r²SCAN's. The spectrum is of independent electrons on a finer mesh, with the empty bands raised by HSE06's shift. Tauc's line is fitted where α is 30,000 to 200,000 per cm, and no gap is given where it ends well below the cells' lowest transitions. The index is at 633 nm, from ε∞ in a finite field, with that spectrum's dispersion.", "check_against_measurements": {"summary": "Against measurements on dense films and bulk glasses of oxides and oxynitrides, this method's mean error, and its root-mean-square error in a change, were: density 1% low and 5% (45 cases); Young's modulus 18% low and 21% (29 cases); index 1% high and 3% (34 cases); dielectric constant κ 3% low and 37% (76 cases); Tauc gap 13% low and 23% (31 cases, and 1 with no value). Over amorphous materials of all sorts, they were 1% high and 2% for 50 bond lengths, and 1% high and 13% for 53 coordination numbers. No formation energy or thermal conductivity was compared.", "properties": {"density": {"bar": "met", "least_change_taken_as_resolved": "12%"}, "Young's modulus": {"bar": "missed, with an error in a change of 21% (23% among films), against a bar of 11% and 64% for predicting no change", "least_change_taken_as_resolved": "26%"}, "refractive index": {"bar": "missed, with an error in a change of 4.1% among films, against a bar of 3.5% and 19% for predicting no change", "least_change_taken_as_resolved": "7%"}, "dielectric constant κ": {"bar": "missed, with an error in a change of 37% (45% among films), against a bar of 15% and 90% for predicting no change", "least_change_taken_as_resolved": "57%"}, "mean bond length": {"bar": "missed, with an error in a change of 2.7% among films, against a bar of 2% and 22% for predicting no change", "least_change_taken_as_resolved": "4%"}, "mean coordination number": {"bar": "missed, with an error in a change of 13% (15% among films), against a bar of 10% and 69% for predicting no change", "least_change_taken_as_resolved": "17%"}}}, "atoms_in_the_cell": {"Ga": 12, "O": 62, "Sn": 20, "Zn": 4}, "density_g_per_cm3": 6.363, "youngs_modulus_gpa": 147.432, "mean_coordination": 5.472, "mean_bond_length_angstrom": 2.015, "formation_energy_ev_per_atom": -1.826, "bulk_modulus_gpa": 129.301, "shear_modulus_gpa": 56.274, "failures": [], "structure_from_the_learned_potential": {"cubic_cell_side_angstrom": 10.53, "positions_angstrom": {"Ga": [[3.126, 5.101, 7.31], [10.214, 6.982, 9.865], [5.217, 2.095, 10.205], [2.113, 0.422, 10.085], [9.173, 0.085, 6.963], [7.178, 8.712, 5.378], [6.223, 10.199, 1.9], [8.585, 6.289, 5.271], [7.351, 1.893, 8.346], [9.259, 3.581, 4.496], [8.241, 1.876, 2.257], [1.358, 7.016, 5.041]], "O": [[3.124, 9.418, 9.378], [0.237, 0.409, 3.809], [1.37, 7.329, 9.046], [9.021, 5.085, 3.359], [8.634, 1.26, 0.513], [5.48, 0.92, 3.163], [5.493, 7.971, 9.598], [4.859, 5.996, 6.162], [4.862, 0.62, 5.895], [2.237, 7.69, 1.184], [8.6, 4.509, 6.085], [2.496, 2.243, 5.783], [4.844, 8.861, 1.884], [5.372, 3.058, 4.692], [0.351, 3.652, 5.319], [4.143, 3.034, 0.814], [3.308, 7.202, 3.619], [9.185, 4.002, 0.491], [1.669, 4.822, 0.695], [4.028, 4.732, 3.279], [10.137, 2.798, 2.589], [2.44, 0.101, 1.455], [10.328, 9.887, 1.414], [1.618, 4.28, 8.123], [6.312, 6.565, 2.635], [0.02, 9.457, 6.418], [7.689, 10.397, 5.785], [3.884, 6.335, 8.429], [2.377, 8.032, 6.35], [0.581, 10.367, 9.212], [7.925, 10.523, 2.909], [9.075, 3.14, 8.436], [9.296, 8.398, 9.202], [2.543, 10.529, 7.017], [0.873, 8.215, 3.632], [6.655, 5.24, 8.035], [8.125, 2.236, 4.134], [8.248, 0.287, 8.548], [5.157, 8.897, 7.336], [7.487, 7.4, 6.602], [5.657, 0.443, 0.321], [6.734, 3.038, 9.651], [9.55, 5.683, 8.708], [7.243, 5.856, 0.354], [4.391, 3.687, 7.263], [10.201, 1.504, 6.513], [2.55, 2.491, 3.059], [6.833, 5.45, 4.741], [6.763, 3.124, 2.024], [4.306, 6.228, 0.656], [2.8, 10.072, 4.33], [5.443, 1.201, 8.461], [10.382, 6.366, 5.952], [1.067, 1.974, 0.269], [8.498, 7.988, 4.241], [10.046, 6.728, 1.107], [3.079, 1.822, 9.181], [5.461, 8.478, 4.692], [7.432, 8.956, 0.915], [2.406, 5.431, 5.638], [6.968, 2.436, 6.636], [1.308, 5.297, 3.252]], "Sn": [[10.379, 4.908, 1.805], [2.167, 3.833, 4.497], [3.248, 7.471, 9.935], [8.985, 9.915, 10.379], [1.3, 8.99, 7.909], [1.191, 0.646, 5.569], [9.659, 9.218, 3.154], [3.932, 9.336, 5.832], [3.847, 1.751, 7.269], [5.774, 7.035, 7.743], [10.341, 4.505, 7.202], [6.508, 1.337, 4.939], [4.822, 2.832, 2.698], [2.853, 8.996, 2.612], [6.195, 4.256, 6.258], [6.102, 7.404, 0.884], [2.84, 5.85, 1.994], [7.974, 4.65, 9.511], [5.132, 6.467, 4.205], [1.027, 1.382, 2.196]], "Zn": [[7.36, 4.962, 2.216], [5.18, 9.905, 9.184], [9.878, 2.42, 10.055], [2.318, 3.439, 10.062]]}}, "structure_relaxed_by_dft": {"cubic_cell_side_angstrom": 10.523, "positions_angstrom": {"Ga": [[3.134, 5.099, 7.305], [10.209, 6.971, 9.857], [5.177, 2.106, 10.182], [2.123, 0.428, 10.083], [9.172, 0.083, 6.965], [7.174, 8.704, 5.378], [6.218, 10.191, 1.894], [8.586, 6.28, 5.257], [7.34, 1.885, 8.341], [9.259, 3.57, 4.486], [8.225, 1.885, 2.242], [1.361, 7.01, 5.035]], "O": [[3.127, 9.411, 9.365], [0.228, 0.415, 3.806], [1.375, 7.317, 9.04], [9.012, 5.099, 3.367], [8.627, 1.259, 0.508], [5.469, 0.92, 3.157], [5.501, 7.964, 9.593], [4.855, 5.998, 6.165], [4.864, 0.611, 5.883], [2.228, 7.687, 1.182], [8.591, 4.493, 6.08], [2.506, 2.246, 5.773], [4.832, 8.852, 1.874], [5.357, 3.057, 4.692], [0.362, 3.64, 5.319], [4.116, 3.054, 0.821], [3.294, 7.199, 3.622], [9.171, 3.992, 0.505], [1.653, 4.831, 0.692], [4.018, 4.727, 3.283], [10.14, 2.815, 2.599], [2.445, 0.108, 1.46], [10.331, 9.888, 1.411], [1.619, 4.267, 8.123], [6.301, 6.568, 2.639], [0.028, 9.445, 6.41], [7.688, 10.393, 5.785], [3.886, 6.325, 8.438], [2.386, 8.021, 6.35], [0.577, 10.356, 9.215], [7.913, 10.505, 2.911], [9.067, 3.127, 8.428], [9.29, 8.387, 9.178], [2.546, 0.003, 7.018], [0.871, 8.212, 3.624], [6.657, 5.234, 8.029], [8.119, 2.225, 4.124], [8.238, 0.276, 8.551], [5.16, 8.883, 7.325], [7.488, 7.387, 6.606], [5.627, 0.455, 0.323], [6.714, 3.041, 9.645], [9.547, 5.661, 8.71], [7.244, 5.86, 0.358], [4.398, 3.679, 7.264], [10.214, 1.51, 6.532], [2.546, 2.481, 3.058], [6.825, 5.441, 4.732], [6.742, 3.127, 2.02], [4.304, 6.224, 0.662], [2.793, 10.071, 4.327], [5.444, 1.192, 8.439], [10.381, 6.356, 5.956], [1.067, 1.98, 0.268], [8.491, 7.978, 4.232], [10.03, 6.744, 1.121], [3.099, 1.831, 9.179], [5.457, 8.471, 4.679], [7.43, 8.957, 0.896], [2.413, 5.431, 5.633], [6.969, 2.431, 6.623], [1.303, 5.298, 3.255]], "Sn": [[10.364, 4.917, 1.809], [2.172, 3.834, 4.493], [3.248, 7.471, 9.933], [8.993, 9.907, 10.363], [1.308, 8.985, 7.907], [1.196, 0.653, 5.562], [9.652, 9.211, 3.147], [3.931, 9.325, 5.824], [3.851, 1.744, 7.254], [5.776, 7.026, 7.743], [10.328, 4.489, 7.199], [6.503, 1.333, 4.929], [4.803, 2.826, 2.697], [2.847, 8.989, 2.61], [6.201, 4.251, 6.252], [6.104, 7.401, 0.888], [2.835, 5.844, 1.991], [7.959, 4.641, 9.514], [5.12, 6.459, 4.206], [1.021, 1.385, 2.192]], "Zn": [[7.346, 4.961, 2.234], [5.21, 9.895, 9.174], [9.873, 2.413, 10.04], [2.29, 3.456, 10.024]]}}, "run_times": ["melt and quench on the learned potential PET-MAD-S 1.6 (with VASP's single points, to correct its pressure), 6 runs (98 to 101 atoms): 1,588 to 4,538 s each on 16 vCPUs (AMD EPYC, Intel Xeon).", "r²SCAN+rVV10 relaxation in VASP, 6 runs (98 to 101 atoms): 965 to 1,427 s each on 16 vCPUs (AMD EPYC, Intel Xeon).", "r²SCAN response to a field in VASP, 4 runs (98 to 101 atoms): 1,400 to 2,665 s each on 16 vCPUs (AMD EPYC, Intel Xeon).", "r²SCAN+rVV10 force constants in VASP, 4 runs (98 to 101 atoms): 1,424 to 2,360 s each on 16 vCPUs (AMD EPYC).", "r²SCAN+rVV10 elastic constants in VASP, 6 runs (98 to 101 atoms): 2,014 to 3,820 s each on 16 vCPUs (AMD EPYC, Intel Xeon).", "HSE06 levels in VASP, 4 runs (98 to 101 atoms): 325 to 548 s each on 16 vCPUs (AMD EPYC).", "r²SCAN optical spectrum in VASP, 4 runs (98 to 101 atoms): 1,897 to 2,917 s each on 16 vCPUs (AMD EPYC)."]}